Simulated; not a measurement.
{"formula": "LiCe2ScS5", "space_group": "Cmc2_1", "property": "refractive index and optical absorption", "method": {"name": "r²SCAN by independent particles, moved to HSE06's gap, without excitons, local fields, phonons or spin–orbit coupling", "program": "dft", "known_error": "We have no test on magnets, and in our tests on 54 other crystals with direct gaps over 1.2 eV, it missed the refractive index measured below the gap by 3% on average."}, "notes": ["Spin–orbit coupling, which is left out, splits a partly filled f shell, and may change the gap and this spectrum markedly.", "The onsets share the error of HSE06's gap. We have no test on such magnets, and in our tests on 44 magnetic insulators of 3d metals HSE06 missed the measured gap by 0.7 eV on average.", "Coordinates of k are in the reciprocal axes of the conventional cell.", "The remaining notes are on the crystal's structure and ground state.", "r²SCAN leaves the 4f electron of trivalent Ce at the Fermi level, which can make an insulator a metal. A partly filled 4f shell has several states in r²SCAN, and a calculation can end in one that is up to 0.1 eV per atom above the lowest.", "Beside the open 4f shell of trivalent Ce, Eu or Yb, the gap in r²SCAN usually opens at the 4f levels, and was 4 to 8 times too narrow in our tests on five oxides.", "r²SCAN can choose the wrong magnetic order, or give one to a crystal that really has none."], "caution": "Some of these results are doubtful; see the notes after them.", "values": {"refractive_index_at_long_wavelengths": 2.57, "electronic_permittivity": 6.61, "refractive_index_at_589_nm": 2.65, "refractive_index_at_589_nm_by_polarisation": {"along a": 2.63, "along b": 2.75, "along c": 2.57}, "birefringence_at_long_wavelengths": 0.088, "birefringence_at_589_nm": 0.195, "abbe_number": null, "onset_of_direct_absorption_at_1_per_μm_eV": 1.61, "onset_above_band_gap_eV": 0.03, "onset_of_direct_absorption_at_10_per_μm_eV": 3.53, "direct_absorption_at_589_nm_per_μm": 4.4, "efficiency_of_an_ideal_solar_cell_0.5_μm_thick_by_direct_absorption_percent": 28.7}, "structure": {"cell": {"a": 3.944, "b": 16.322, "c": 11.741}, "sites": [["Li", "4a", 0, 0.0423, 0], ["Ce", "4a", 0, 0.3704, 0.1637], ["Ce", "4a", 0, 0.3937, 0.7815], ["Sc", "4a", 0, 0.3004, 0.4564], ["S", "4a", 0, 0.0033, 0.6868], ["S", "4a", 0, 0.1414, 0.4658], ["S", "4a", 0, 0.1904, 0.104], ["S", "4a", 0, 0.2162, 0.8065], ["S", "4a", 0, 0.4463, 0.4019]], "relaxed_in": "r²SCAN", "starting_structure": "a calculated one from the Alexandria database"}, "ground_state": {"method": "r²SCAN", "program": "dft", "energy_above_hull_meV_per_atom": 51, "magnetic_order": "ferromagnetic", "kind_of_order_is_decided_in_this_method": false}, "notes_on_the_results": {"notes": ["Every transition is moved up by 1.43 eV, which makes the least direct gap 1.61 eV, as in HSE06. The band gap in HSE06 is 1.58 eV, and without phonons nothing is absorbed between the two.", "The transition across r²SCAN's least direct gap, at the zone-boundary point k = (0, 1, 0), is weak: its Kane energy 2|p|²/m is 0.06 eV, as a mean over polarisations (0.17 along a, 0.00 along b and 0.00 along c). The first transition at that point whose mean Kane energy is 1 eV or more lies 2.53 eV higher.", "Some polarisation reaches 1 per μm at 1.61 eV, and at 1.75 eV all of them do, a spread of 0.14 eV. By axis, it is first reached at 1.61 eV along a, 1.74 eV along b and 1.64 eV along c.", "Up to 9 eV, the mean ε₂, smoothed by 0.1 eV, has peaks of 1.4 at 1.8 eV, 7.4 at 5.0 eV and 8.4 at 7.4 eV.", "Light of 589 nm lies above the direct gap, so the index there is the real part of a complex one, which we haven't tested and which can change fast with the wavelength. The mean index doesn't rise from 656 nm to 486, where it is 2.67 and 2.55, so it has no Abbe number.", "Sunlight (AM1.5G) offers 26.3 mA/cm² above the band gap of 1.58 eV, of which a film 500 nm thick on a mirror, with no reflection at its front, absorbs 24.4. With only the radiative loss of a perfect absorber with that gap, a film's efficiency would be 28.7%. That is as uncertain as the absorption near the edge.", "The shift exceeds the gap that it corrects, so the strength of the absorption near the edge is uncertain. Where that absorption is strong, the index is uncertain too, even at long wavelengths. In a magnet one shift for all transitions is crude, and those within an ion's own shell, which colour many such crystals, are missing. Its magnetic order, with its orbitals, has less symmetry than the given structure, and so adds to any difference between polarisations. Domains, or warmth, would average that part out. r²SCAN misplaces the f levels of Ce, so the transitions from or to them are unreliable.", "The order of its spins splits polarisations that the given structure makes alike, so the spread of the onsets is unsure, and the birefringence may owe something to that order.", "The remaining notes are on the crystal's structure and ground state.", "The magnetic order is undecided, since the lowest states are too close to rank with confidence.", "A distortion to a lower symmetry shifts atoms by up to 0.02 Å, which is averaged out in the structure that is given."]}, "run_times": {"this_property": ["HSE06 single point with band energies (18 atoms, 20 k-points, bands at 7 k-points, spin-polarised): 26 min on 16 vCPUs (AMD EPYC).", "r²SCAN single point with independent-particle optics, with its SCF unconverged, 2 runs (18 atoms, 112 k-points, 130 empty bands, spin-polarised): 3.7 to 7.3 min each on 16 vCPUs (AMD EPYC).", "r²SCAN single point with independent-particle optics (18 atoms, 112 k-points, 130 empty bands, k·p interpolation between the k-points, spin-polarised): 13 min on 32 vCPUs (AMD EPYC).", "r²SCAN single point with independent-particle optics (18 atoms, 112 k-points, 1 k-point for the optics, 81 empty bands, spin-polarised): 5.3 min on 16 vCPUs (AMD EPYC).", "Together these used 18 vCPU-hours."]}}